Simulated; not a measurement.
{"formula": "Ca2Au4SnGe3", "space_group": "P-4m2", "property": "electric field gradients and quadrupole couplings", "method": {"name": "r²SCAN", "program": "dft", "known_error": "These runs use's own PAW data, which differ from the ground state's."}, "notes": ["The gradients are for atoms at rest. Vzz is the tensor's principal value of largest size. A coupling is the size of eQVzz/h, for the isotope's tabulated quadrupole moment Q (Stone, IAEA, INDC(NDS)-0833, 2021). A site's number counts its element's sites in the structure's order.", "Spin–orbit coupling is left out, which can move the gradients at and beside Au and Sn. In our tests it moved some heavy elements' by next to nothing, and Bi's in Bi₂Se₃ by over half."], "caution": "Some of these results are doubtful; see the notes after them.", "values": {"sites": {"Ca": {"Vzz_1e21_V_per_m2": 0.83, "asymmetry": 0.15, "isotope": "43Ca", "quadrupole_coupling_size_MHz": 0.817, "highest_NQR_line_MHz": 0.175}, "Au1": {"Vzz_1e21_V_per_m2": -4.93, "asymmetry": 0.0, "Vzz_axis": "along c", "isotope": "197Au", "quadrupole_coupling_size_MHz": 65.2, "highest_NQR_line_MHz": 32.6}, "Au2": {"Vzz_1e21_V_per_m2": -4.87, "asymmetry": 0.0, "Vzz_axis": "along c", "isotope": "197Au", "quadrupole_coupling_size_MHz": 64.4, "highest_NQR_line_MHz": 32.2}, "Au3": {"Vzz_1e21_V_per_m2": -11.7, "asymmetry": 0.33, "Vzz_axis": "along c (towards a neighbouring Ge)", "isotope": "197Au", "quadrupole_coupling_size_MHz": 155, "highest_NQR_line_MHz": 78.8}, "Sn": {"Vzz_1e21_V_per_m2": -10.1, "asymmetry": 0.0}, "Ge1": {"Vzz_1e21_V_per_m2": -4.84, "asymmetry": 0.0, "isotope": "73Ge", "quadrupole_coupling_size_MHz": 22.9, "highest_NQR_line_MHz": 3.82}, "Ge2": {"Vzz_1e21_V_per_m2": -0.77, "asymmetry": 0.62, "isotope": "73Ge", "quadrupole_coupling_size_MHz": 3.64, "highest_NQR_line_MHz": 0.587}}}, "structure": {"cell": {"a": 4.387, "c": 11.122}, "sites": [["Ca", "2g", 0, 0.5, 0.2297], ["Au", "1a", 0, 0, 0], ["Au", "1b", 0.5, 0.5, 0], ["Au", "2g", 0, 0.5, 0.6492], ["Sn", "1c", 0.5, 0.5, 0.5], ["Ge", "1d", 0, 0, 0.5], ["Ge", "2g", 0, 0.5, 0.8709]], "relaxed_in": "r²SCAN", "starting_structure": "a calculated one from the Alexandria database"}, "ground_state": {"method": "r²SCAN", "program": "dft", "energy_above_hull_meV_per_atom": 48, "magnetic_order": "none"}, "notes_on_the_results": {"notes": ["By Löwdin's projections in the DFT code, Au1's d orbitals hold 9.61 electrons, and dxy + dx²−y² − (dxz + dyz)/2 − dz² is +0.02, with z along the axis of Vzz; Au2's d orbitals hold 9.62 electrons, and dxy + dx²−y² − (dxz + dyz)/2 − dz² is +0.02, with z along the axis of Vzz; Au3's d orbitals hold 9.59 electrons, and dxy + dx²−y² − (dxz + dyz)/2 − dz² is +0.04, with z along the axis of Vzz. These counts move charge from anions to cations, so they compare only between sites with like neighbours, and to about 0.03 electron. A positive imbalance makes Vzz more positive, but uneven p orbitals, which aren't counted, often outweigh it.", "The gradient at Au1, Au2 and Au3 is less sure than the known error says. Those of linear gold(I) were 11 to 38% too small, and those of square-planar gold(III) up to 1.9 mm/s off, most of all where the measured one is near zero.", "At Ca, Sn, Ge1 and Ge2, a coarser mesh of k-points may change the gradient by up to a quarter, or by 0.04 × 10²¹ V/m² where it is small."]}, "run_times": {"this_property": ["r²SCAN single point with electric field gradients (10 atoms, 1,960 k-points): 2.7 min on 4 vCPUs (Intel Xeon).", "r²SCAN single point with electric field gradients on a coarser k-mesh as a check (10 atoms, 800 k-points): 61 s on 4 vCPUs (Intel Xeon).", "r²SCAN single point (10 atoms, 384 k-points): 26 s on 4 vCPUs (AMD EPYC).", "Together these used 17 vCPU-minutes."]}}